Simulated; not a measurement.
{"formula": "NiSO4", "space_group": "Cmcm", "property": "orbital make-up of the electronic states", "method": {"name": "r²SCAN+U (U = 2.4 eV on Ni), with Löwdin's projections of the states", "program": "our DFT code", "known_error": "In our tests on eleven compounds of Cr to Ni, VASP's U, which acts on other orbitals than our DFT code's, gave the d states 1 to 9 points more of the valence edge, in one made the lowest empty state another band's, and moved the d states' centre up by up to 0.4 eV and the anion's p down by up to 0.6 in the five where those were compared, while another choice of orbitals often changes a share by 10 to 60% of itself."}, "notes": ["Our DFT code projects the states on free atoms' orbitals, made orthogonal by Löwdin's method, and our own script averages over energy, so counts and shares are approximate.", "A shell's centre is the mean energy of the middle 80% of its filled states, over all its element's atoms, and its marks are the means around their 10% and 90% points. Its count includes its share of the bonds, so a formally empty shell has one too.", "What a shell has below the lowest energy that is counted, as in the 2s bands of N, O and F, is left out, so its count can be short.", "Energies are from the valence-band top, and states are counted down to −12 eV. A shell may have gaps between its marks, so its centre is a mean and needn't be a level. Weight in a distant band can pull a mark far out, and the centre too.", "The U lowers the filled states of the shell that it acts on and raises the empty ones, so these figures depend on its size.", "The shares of the highest filled and the lowest empty state are means over any states that are degenerate with them. Those within 0.3 eV can differ, since a flatter band nearby can outweigh that state.", "The rest of the states lies in shells that aren't named, such as most elements' outer s, or in no orbital, as between the atoms. Most metals' empty p shells aren't projected on, so their neighbours' counts and shares take in part of that weight.", "The remaining notes are on the crystal's structure and ground state.", "In our tests on oxides of divalent Mn or Ni, the gap in r²SCAN with a U was mostly too narrow, by up to 1.8 eV.", "r²SCAN+U can choose the wrong magnetic order, or give one to a crystal that really has none."], "values": {"filled_shells": {"Ni 3d": {"electrons_per_atom": 8.2, "centre_eV": -2.74, "lower_mark_eV": -5.4, "upper_mark_eV": -1.2}, "S 3p": {"electrons_per_atom": 1.2, "centre_eV": -6.79, "lower_mark_eV": -7.8, "upper_mark_eV": -3.4}, "O 2p": {"electrons_per_atom": 4.9, "centre_eV": -3.59, "lower_mark_eV": -7.8, "upper_mark_eV": -0.8}}, "shares_within_0.3_eV_of_the_valence_band_top_percent": {"O 2p": 82, "Ni 3d": 16, "the rest": 1}, "shares_within_0.3_eV_of_the_conduction_band_bottom_percent": {"Ni 3d": 87, "O 2p": 6, "S 3p": 2, "the rest": 5}, "shares_of_the_highest_filled_state_percent": {"O 2p": 83, "Ni 3d": 16, "the rest": 1}, "shares_of_the_lowest_empty_state_percent": {"Ni 3d": 89, "O 2p": 4, "S 3p": 2, "the rest": 5}}, "structure": {"cell": {"a": 5.171, "b": 7.864, "c": 6.323}, "sites": [["Ni", "4a", 0, 0, 0], ["S", "4c", 0, 0.3516, 0.25], ["O", "8f", 0, 0.2516, 0.0564], ["O", "8g", 0.2352, 0.465, 0.25]], "relaxed_in": "r²SCAN+U (U = 2.4 eV on Ni)", "starting_structure": "a measured one from the Crystallography Open Database"}, "ground_state": {"method": "r²SCAN+U", "program": "our DFT code", "energy_above_hull_meV_per_atom": 0, "magnetic_order": "antiferromagnetic"}, "run_times": {"this_property": ["Our DFT code, r²SCAN+U single point with density of states (24 atoms, 80 k-points, 693-point k-mesh for the density of states, spin-polarised): 47 s on 16 vCPUs (Intel Xeon)."]}}